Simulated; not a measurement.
{"formula": "LiCoO2", "space_group": "R-3m", "property": "cell", "units": {"volume": "Å³ per atom", "a": "Å", "c": "Å"}, "notes": ["The measured volume is a single paper's, mostly at room temperature, and other papers' can differ from it by 1 or 2%.", "A calculated cell leaves out zero-point and thermal expansion, unless its method names them.", "The starting structure is a measured one from the Crystallography Open Database, with 4 atoms in the primitive cell.", "The ground states with a U are in r²SCAN+U (U = 2.3 eV on Co) and PBE+U (U = 3.32 eV on Co).", "A method without structure_from relaxed the crystal itself. Its time sums all of its runs on this crystal, with any search of magnetic orders. A method with structure_from starts from that ground state, whose runs its time leaves out, and so does one with relaxed_again_from, which then relaxes the crystal by its own method. Runs on elements and free atoms, which many crystals share, are mostly left out too. Machines differ, so like runs' times can differ severalfold. K-points are counted before symmetry."], "calculated": {"the local density approximation": [{"method": "LDA", "program": "our DFT code", "values": {"volume": 7.59, "a": 2.786, "c": 13.542}, "vCPU_hours": 0.068, "longest_run": "Our DFT code, LDA relaxation (4 atoms, 256 k-points, 7 steps): 18 s on 4 vCPUs (Intel Xeon)"}], "GGAs": [{"method": "AM05", "program": "VASP 6.6.1", "values": {"volume": 7.94, "a": 2.818, "c": 13.854}}, {"method": "BLYP", "program": "our DFT code", "values": {"volume": 8.49, "a": 2.88, "c": 14.181}, "vCPU_hours": 0.15, "longest_run": "Our DFT code, BLYP single point (8 atoms, 250 k-points, spin-polarised, light settings): 35 s on 4 vCPUs (Intel Xeon)"}, {"method": "PBE", "program": "our DFT code", "values": {"volume": 8.21, "a": 2.849, "c": 14.019}, "vCPU_hours": 0.17, "longest_run": "Our DFT code, PBE single point (8 atoms, 256 k-points, spin-polarised, light settings): 64 s on 4 vCPUs (AMD EPYC)"}, {"method": "PBE", "program": "VASP 6.6.1", "values": {"volume": 8.22, "a": 2.85, "c": 14.021}}, {"method": "PBEsol", "program": "our DFT code", "values": {"volume": 7.9, "a": 2.816, "c": 13.799}, "vCPU_hours": 0.1, "longest_run": "Our DFT code, PBEsol single point (8 atoms, 256 k-points, spin-polarised, light settings): 34 s on 4 vCPUs (Intel Xeon)"}, {"method": "PBEsol", "program": "VASP 6.6.1", "values": {"volume": 7.91, "a": 2.817, "c": 13.807}}, {"method": "revPBE", "program": "our DFT code", "values": {"volume": 8.43, "a": 2.869, "c": 14.194}, "vCPU_hours": 0.16, "longest_run": "Our DFT code, revPBE single point (8 atoms, 256 k-points, spin-polarised, light settings): 43 s on 4 vCPUs (Intel Xeon)"}, {"method": "RPBE", "program": "our DFT code", "values": {"volume": 8.49, "a": 2.875, "c": 14.234}, "vCPU_hours": 0.18, "longest_run": "Our DFT code, RPBE single point (8 atoms, 250 k-points, spin-polarised, light settings): 50 s on 4 vCPUs (Intel Xeon)"}, {"method": "PBEsol, at 300 K with vibrations, on the crystal relaxed again in that", "program": "Our DFT code; the learned potential PET-OMAD; the learned potential PET-MAD; the learned potential PET-OMat", "relaxed_again_from": "r²SCAN+U", "calculation": "quasi-harmonic phonons", "notes": ["Learned potentials only chose its wavevectors and screened its stability."], "values": {"volume": 8.04}, "details": {"volume": "and 7.90 without them"}, "vCPU_hours": 1.7, "longest_run": "Our DFT code, PBEsol single point (16 atoms, 432 k-points): 40 s on 16 vCPUs (Intel Xeon)"}], "GGAs with dispersion forces": [{"method": "BEEF-vdW", "program": "VASP 6.6.1", "values": {"volume": 8.31, "a": 2.86, "c": 14.069}}, {"method": "optB86b-vdW", "program": "VASP 6.6.1", "values": {"volume": 8.02, "a": 2.833, "c": 13.857}}, {"method": "optB88-vdW", "program": "VASP 6.6.1", "values": {"volume": 8.11, "a": 2.84, "c": 13.928}}, {"method": "PBE+D3", "program": "our DFT code", "values": {"volume": 7.95, "a": 2.827, "c": 13.791}, "vCPU_hours": 0.19, "longest_run": "Our DFT code, PBE+D3 single point (8 atoms, 256 k-points, spin-polarised, light settings): 51 s on 4 vCPUs (AMD EPYC)"}, {"method": "rev-vdW-DF2", "program": "VASP 6.6.1", "values": {"volume": 8.05, "a": 2.833, "c": 13.895}}, {"method": "revPBE+D3", "program": "our DFT code", "values": {"volume": 7.9, "a": 2.823, "c": 13.741}, "vCPU_hours": 0.18, "longest_run": "Our DFT code, revPBE+D3 single point (8 atoms, 256 k-points, spin-polarised, light settings): 78 s on 4 vCPUs (Intel Xeon)"}, {"method": "rVV10", "program": "VASP 6.6.1", "values": {"volume": 8.3, "a": 2.867, "c": 13.999}}, {"method": "vdW-DF-cx", "program": "VASP 6.6.1", "values": {"volume": 7.99, "a": 2.823, "c": 13.881}}, {"method": "vdW-DF2", "program": "VASP 6.6.1", "values": {"volume": 8.66, "a": 2.903, "c": 14.229}}, {"method": "vdW-DF3-opt2", "program": "VASP 6.6.1", "values": {"volume": 8.0, "a": 2.828, "c": 13.855}}], "meta-GGAs": [{"method": "LAK", "program": "VASP 6.6.1", "values": {"volume": 8.22, "a": 2.842, "c": 14.102}}, {"method": "MS2", "program": "VASP 6.6.1", "values": {"volume": 7.94, "a": 2.806, "c": 13.969}}, {"method": "r²SCAN", "program": "our DFT code", "values": {"volume": 7.94, "a": 2.809, "c": 13.944}, "vCPU_hours": 0.052, "longest_run": "Our DFT code, r²SCAN single point (8 atoms, 256 k-points, spin-polarised, light settings): 9 s on 4 vCPUs (Intel Xeon)"}, {"method": "r²SCAN", "program": "VASP 6.6.1", "values": {"volume": 7.95, "a": 2.81, "c": 13.944}}, {"method": "r²SCAN+D3", "program": "our DFT code", "values": {"volume": 7.83, "a": 2.799, "c": 13.841}, "vCPU_hours": 0.13, "longest_run": "Our DFT code, r²SCAN+D3 single point (8 atoms, 256 k-points, spin-polarised, light settings): 27 s on 4 vCPUs (Intel Xeon)"}, {"method": "r²SCAN+D4", "program": "our DFT code", "values": {"volume": 7.87, "a": 2.803, "c": 13.88}, "vCPU_hours": 0.057, "longest_run": "Our DFT code, r²SCAN+D4 relaxation (4 atoms, 256 k-points, 5 steps): 14 s on 4 vCPUs (Intel Xeon)"}, {"method": "r²SCAN+rVV10", "program": "our DFT code", "values": {"volume": 7.86, "a": 2.802, "c": 13.874}, "vCPU_hours": 0.07, "longest_run": "Our DFT code, r²SCAN+rVV10 single point (8 atoms, 256 k-points, spin-polarised, light settings): 10 s on 4 vCPUs (Intel Xeon)"}], "functionals with a Hubbard U": [{"method": "PBE+U", "program": "our DFT code", "values": {"volume": 8.23, "a": 2.841, "c": 14.136}, "vCPU_hours": 0.14, "longest_run": "Our DFT code, PBE+U search for the lowest filling of the orbitals (4 atoms, 64 k-points, spin-polarised, light settings): 38 s on 4 vCPUs (Intel Xeon)"}, {"method": "r²SCAN+U", "program": "our DFT code", "values": {"volume": 7.96, "a": 2.807, "c": 14.002}, "vCPU_hours": 0.33, "longest_run": "Our DFT code, r²SCAN+U search for the lowest filling of the orbitals (4 atoms, 64 k-points, spin-polarised, light settings): 56 s on 4 vCPUs (Intel Xeon)"}, {"method": "r²SCAN+U, at 300 K with vibrations", "program": "Our DFT code; the learned potential PET-OMAD; the learned potential PET-MAD; the learned potential PET-OMat", "structure_from": "r²SCAN+U", "calculation": "quasi-harmonic phonons", "notes": ["Learned potentials only chose its wavevectors and screened its stability."], "values": {"volume": 8.1}, "details": {"volume": "and 7.96 without them"}, "vCPU_hours": 1.0, "longest_run": "Our DFT code, r²SCAN+U single point (16 atoms, 120 k-points): 2.0 min on 4 vCPUs (Intel Xeon)"}], "hybrid functionals": [{"method": "B3LYP", "program": "our DFT code", "values": {"volume": 8.14, "a": 2.828, "c": 14.112}, "vCPU_hours": 0.68, "longest_run": "Our DFT code, B3LYP single point with band energies (4 atoms, 256 k-points, bands at 5 k-points): 59 s on 16 vCPUs (Intel Xeon)"}, {"method": "HSE06", "program": "our DFT code", "values": {"volume": 7.9, "a": 2.796, "c": 14.003}, "vCPU_hours": 0.86, "longest_run": "Our DFT code, HSE06 single point (4 atoms, 196 k-points, spin-polarised): 60 s on 16 vCPUs (Intel Xeon)"}, {"method": "HSE06+D3", "program": "our DFT code", "values": {"volume": 7.64, "a": 2.774, "c": 13.759}, "vCPU_hours": 0.85, "longest_run": "Our DFT code, HSE06 single point with band energies (4 atoms, 256 k-points, bands at 4 k-points): 59 s on 16 vCPUs (Intel Xeon)"}, {"method": "HSEsol", "program": "our DFT code", "values": {"volume": 7.7, "a": 2.774, "c": 13.866}, "vCPU_hours": 0.41, "longest_run": "Our DFT code, HSEsol single point (4 atoms, 196 k-points): 19 s on 16 vCPUs (Intel Xeon)"}, {"method": "PBE0", "program": "our DFT code", "values": {"volume": 7.9, "a": 2.797, "c": 14.002}, "vCPU_hours": 1.0, "longest_run": "Our DFT code, PBE0 relaxation (4 atoms, 196 k-points, 6 steps): 68 s on 16 vCPUs (Intel Xeon)"}, {"method": "r²SCAN0", "program": "our DFT code", "values": {"volume": 7.78, "a": 2.781, "c": 13.934}, "vCPU_hours": 1.4, "longest_run": "Our DFT code, r²SCAN0 relaxation (4 atoms, 196 k-points, spin-polarised, 6 steps): 2.4 min on 16 vCPUs (Intel Xeon)"}, {"method": "r²SCANh", "program": "our DFT code", "values": {"volume": 7.87, "a": 2.796, "c": 13.951}, "vCPU_hours": 1.2, "longest_run": "Our DFT code, r²SCANh single point (4 atoms, 196 k-points, spin-polarised): 52 s on 16 vCPUs (Intel Xeon)"}]}, "without_a_value": [{"methods": ["r²SCAN in ABINIT"], "why": "It gave no result. The electrons did not reach self-consistency."}, {"methods": ["SCAN in VASP"], "why": "Our set-up doesn't run it."}, {"methods": ["revTPSS in VASP"], "why": "Our set-up doesn't run it."}, {"methods": ["r²SCAN-L in VASP"], "why": "Our set-up doesn't run it."}, {"methods": ["OFR2 in VASP"], "why": "Our set-up doesn't run it."}, {"methods": ["AFQMC on the volume"], "why": "It ran, and gave no value of this that we count. Its report says: Volume by AFQMC: no value, since the walk, which has no constraint, lost its mean phase in this supercell, so that its energy may be off by more than its error."}]}